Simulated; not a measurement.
{"formula": "CsRbMnF5", "space_group": "Pmmm", "property": "refractive index and optical absorption", "method": {"name": "r²SCAN+U by independent particles, moved to HSE06's gap, without excitons, local fields, phonons or spin–orbit coupling", "program": "dft", "known_error": "We have no test on magnets, and in our tests on 54 other crystals with direct gaps over 1.2 eV, it missed the refractive index measured below the gap by 3% on average."}, "notes": ["In a magnet one shift for all transitions is crude, and those within an ion's own shell, which colour many such crystals, are missing.", "The onsets share the error of HSE06's gap. In our tests on 44 magnetic insulators of 3d metals, HSE06 missed the measured gap, mostly an edge of absorption, by 0.7 eV on average, and was usually too wide.", "The remaining notes are on the crystal's structure and ground state.", "In our tests on five chlorides and bromides, the gap in r²SCAN with a U was up to 1.5 eV too narrow. We have tested no fluoride, whose gap may be several eV too narrow.", "r²SCAN+U can choose the wrong magnetic order, or give one to a crystal that really has none."], "caution": "Some of these results are doubtful; see the notes after them.", "structure": {"cell": {"a": 4.199, "b": 5.995, "c": 6.431}, "sites": [["Cs", "1a", 0, 0, 0], ["Rb", "1g", 0, 0.5, 0.5], ["Mn", "1d", 0.5, 0, 0.5], ["F", "1c", 0, 0, 0.5], ["F", "4v", 0.5, 0.221, 0.2957]], "relaxed_in": "r²SCAN+U (U = 1.7 eV on Mn)", "starting_structure": "a calculated one from the Open Quantum Materials Database"}, "values": {"refractive_index_at_long_wavelengths": 1.46, "electronic_permittivity": 2.13, "refractive_index_at_589_nm": 1.47, "refractive_index_at_589_nm_by_polarisation": {"along a": 1.44, "along b": 1.48, "along c": 1.48}, "birefringence_at_long_wavelengths": 0.038, "birefringence_at_589_nm": 0.04, "abbe_number": 65, "onset_of_direct_absorption_at_1_per_μm_eV": 6.5, "onset_above_band_gap_eV": 2.39, "onset_of_direct_absorption_at_10_per_μm_eV": 6.9, "direct_absorption_at_589_nm_per_μm": 0, "efficiency_of_an_ideal_solar_cell_0.5_μm_thick_by_direct_absorption_percent": 0.0}, "ground_state": {"method": "r²SCAN+U", "program": "dft", "energy_above_hull_meV_per_atom": 0, "magnetic_order": "antiferromagnetic"}, "notes_on_the_results": {"notes": ["Every transition is moved up by 1.81 eV, which makes the least direct gap 4.13 eV, as in HSE06. The band gap in HSE06 is 4.11 eV, and without phonons nothing is absorbed between the two.", "The transition across r²SCAN+U's least direct gap is forbidden or nearly so: its Kane energy 2|p|²/m is under 0.01 eV. No transition at that point up to 3.0 eV higher has a mean Kane energy of 1 eV.", "Direct absorption that is under 1 per μm, but can still matter in a thick piece, begins at the least direct gap of 4.13 eV.", "Some polarisation reaches 1 per μm at 6.18 eV, but from 6.24 to 6.47 eV none does, and only at 7.06 eV do they all. By axis, it is first reached at 7.06 eV along a, 6.18 eV along b and 6.18 eV along c. In between, the strongest absorption falls back to 0.11 per μm, at 6.43 eV.", "Up to 11 eV, the mean ε₂, smoothed by 0.1 eV, has 5 peaks, of which the lowest in energy and the most prominent are 1.3 at 7.2 eV, 2.2 at 8.1 eV, 1.3 at 9.0 eV and 1.7 at 10.7 eV.", "A weaker band lies below the main absorption, and the onset at 1 per μm may be either's."]}, "run_times": {"this_property": ["HSE06 single point with band energies (16 atoms, 3×3×3 k-mesh, bands at 6 k-points, spin-polarised): 51 s on 16 vCPUs (Intel Xeon).", "r²SCAN+U single point with independent-particle optics (16 atoms, 5×5×5 k-mesh, 141 bands, k·p interpolation between the k-points, spin-polarised): 41 s on 16 vCPUs (Intel Xeon).", "r²SCAN+U single point with independent-particle optics (16 atoms, 5×5×5 k-mesh, 1 k-point for the optics, 36 empty bands, spin-polarised): 40 s on 16 vCPUs (Intel Xeon).", "Together these used 35 vCPU-minutes."]}}